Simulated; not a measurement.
{"formula": "Li6Pt2O7", "space_group": "P-1", "property": "spin–orbit splittings at the band edges", "method": {"name": "r²SCAN with spin–orbit coupling", "program": "dft", "known_error": "In our tests on 11 semiconductors with no atom heavier than tellurium, r²SCAN's split-off energies were typically 5% under the measured ones (in Carrier and Wei, arXiv:cond-mat/0403409), while its gaps are usually too narrow, and its spin splittings have had only one test against measurement (Sakano et al., arXiv:1205.3005)."}, "notes": ["The bands, and so the gap, were made self-consistent with spin–orbit coupling, with no atom moved.", "The crystal has an inversion, which with time reversal keeps every level twofold, so no band's spins are split.", "Coordinates of k are in the reciprocal axes of the conventional cell.", "The remaining notes are on the crystal's structure and ground state.", "In our tests on compounds of Rh, Ir, Pd, Pt or Au with oxygen or a halogen, the gap in r²SCAN was typically 30 to 50% narrower than HSE06's, which may itself be too wide."], "structure": {"cell": {"a": 5.107, "b": 5.181, "c": 5.845, "alpha": 72.42, "beta": 89.21, "gamma": 79.67}, "sites": [["Li", "2i", 0.1287, 0.3048, 0.6867], ["Li", "2i", 0.1375, 0.2711, 0.1702], ["Li", "2i", 0.4243, 0.7233, 0.5536], ["Pt", "2i", 0.3684, 0.7523, 0.0646], ["O", "1a", 0, 0, 0], ["O", "2i", 0.237, 0.5159, 0.3654], ["O", "2i", 0.2752, 0.5084, 0.8768], ["O", "2i", 0.49, 0.9954, 0.2394]], "relaxed_in": "r²SCAN", "starting_structure": "a calculated one from the Open Quantum Materials Database"}, "values": {"r²SCAN_gap_without_the_coupling_eV": 1.67, "r²SCAN_gap_with_the_coupling_eV": 1.63, "valence_top_at": "near k = (−0.46, 0.1, 0.31)", "conduction_bottom_at": "near k = (−0.27, 0.35, 0.08)", "valence_spin_splitting_meV": 0, "valence_spin_splitting_coefficient_α_eV_Å": 0, "conduction_spin_splitting_meV": 0, "conduction_spin_splitting_coefficient_α_eV_Å": 0}, "ground_state": {"method": "r²SCAN", "program": "dft", "energy_above_hull_meV_per_atom": 52, "magnetic_order": "none"}, "notes_on_the_results": {"notes": ["Without the coupling, neither edge is a threefold level that lies clear of the other bands, so no split-off energy is given."]}, "run_times": {"this_property": ["r²SCAN+SOC single point with band energies (15 atoms, 72 k-points, with a search for the band edges over many further k-points): 14 s on 16 vCPUs (Intel Xeon)."]}}